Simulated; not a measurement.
{"material": "amorphous SiO₂/largely crystalline HfO₂ with an oxide layer of 50% Ba and 50% Nb", "family": "dipole layers between amorphous silica and largely crystalline hafnia", "design": {"dopant": "Ba", "codopant": "Nb", "share": 50}, "added_cations_1e14_per_cm2": {"Ba": 3.63, "Nb": 3.63}, "method": "Learned potentials made this structure. NEP89 quenched the two films, and PET-MAD relaxed them, and then, with every mass set to 25 u, melted the middle of the stack at 5000 K, held it at 3200 K for 4.5 ps, cooled it to 1400 K in 9 ps and then to 100 K, and relaxed it. r²SCAN at 500 eV (PAW, Γ point, dipole correction) then relaxed it for up to 12 steps, towards 0.12 eV/Å. Atoms tagged 0 stayed where the potentials put them, and those tagged 2 moved as one body. The undoped stacks' and crystalline oxides' values were calculated beforehand in the DFT code, with the same PAW files. A threshold shift is the vacuum step of a blank, which is the same stack with a layer of HfO₂, less this stack's.", "check_against_measurements": "This method missed its check: for six elements, differences between mean shifts were 0.32 V off, where 0.25 was allowed and predicting no change gives 0.44. That supports a large change's direction, and not its size. The other quantities are unchecked. No measured shift was compared for Ba. No measured shift was compared for Nb.", "limits": "There is no silicon channel, gate metal or fixed charge, and the layer was put at the interface by hand. The potentials have no explicit long-range electrostatics. PET-MAD's energies favour large dipoles more than r²SCAN's do, so it probably exaggerates differences between layers. The slab's free faces can set its gap. The melt's height is fixed by an assumed volume for each oxide, which the added thickness mostly repeats.", "note": "This is one small glass. Its step scatters from glass to glass by 0.6 to 1.2 V, depending on the layer, so only the mean of many is a prediction. A state's shares are as the DFT code divides it among the atoms, and another division would give other shares.", "zero_of_the_shifts": "The blank only adds HfO₂ to HfO₂, which should shift nothing, yet its vacuum step lies 0.26 ± 0.05 V from that of the stack with no layer, for an unknown cause. So the zero of these shifts is unsure by about that much, and those from the blank were mostly more negative than the measured ones.", "threshold_shift_of_all_cells_V": {"mean": -0.804, "standard_error": 0.074, "cells": 128, "mean_from_the_stack_with_no_layer": -0.539}, "r2SCAN": {"vacuum_step_hafnia_less_silica_eV": -1.643, "slab_gap_eV": 3.006, "highest_filled_state_shares": {"O": 0.92, "Si": 0.04, "Hf": 0.0, "Ba": 0.03, "Nb": 0.0}, "lowest_empty_state_shares": {"O": 0.33, "Si": 0.01, "Hf": 0.02, "Ba": 0.0, "Nb": 0.63}, "threshold_shift_V": 0.616, "largest_force_left_eV_per_angstrom": 0.117, "dopants": {"Ba": {"effective_coordination_number": 6.21, "oxygen_bond_angstrom": 2.76, "share_of_its_oxygens_on_Si": 0.35, "share_of_its_oxygens_on_Hf": 0.61}, "Nb": {"effective_coordination_number": 4.76, "oxygen_bond_angstrom": 1.923, "share_of_its_oxygens_on_Si": 0.28, "share_of_its_oxygens_on_Hf": 0.44}}, "Si_O_Si_bridges": 43, "oxygens_on_one_Si": 10, "O_O_bonds": 0}, "structure_from_the_learned_potentials": {"cell_angstrom": [10.5, 10.5, 30.0], "elements": "O Si O Si O O O O O O Si O Si O O O O Si O Si O O O Si O O Si O O O O Si Si Si O O Si O Si O O O O O O O Si Si Si O Si O Si Si O Si O O O O Si O Si Si O O O O O O Si O O Hf O O O O O O O Hf O O Hf O O Hf Hf Hf Hf O O O O O Hf O O O O O Hf O Hf Hf Hf O Hf O Hf Hf O O O Hf O Hf Hf O O O O Hf O O O O O O Hf O O Hf O O Hf O O Hf Hf O O O O Ba Ba O Nb O O O O O Nb O Ba O O O Ba O Nb O Nb O", "tags": "1000110001011011010110111001100111110001110011100010011110000100000001001121121222111222111222112121122121211221121121122122122221122211211222111111111111111111111111", "positions_angstrom": [[1.567, 3.934, 9.739], [8.499, 0.38, 6.666], [6.005, 5.307, 8.258], [9.253, 5.872, 7.201], [8.796, 7.204, 15.559], [6.44, 3.403, 10.484], [2.183, 1.842, 8.447], [8.112, 10.235, 8.109], [0.698, 2.908, 6.526], [6.251, 9.089, 9.667], [9.8, 2.844, 7.373], [9.563, 5.728, 10.932], [1.039, 2.376, 9.496], [5.594, 0.103, 7.64], [1.835, 1.744, 13.664], [7.705, 2.193, 12.281], [1.512, 9.627, 8.115], [6.637, 8.242, 10.963], [10.091, 1.973, 8.71], [8.968, 6.974, 10.094], [4.198, 4.214, 9.606], [7.318, 10.379, 5.654], [7.002, 1.072, 9.826], [2.942, 4.272, 10.611], [7.575, 8.861, 12.168], [7.854, 5.862, 6.369], [1.434, 7.113, 6.352], [9.375, 0.233, 12.376], [2.764, 8.202, 10.083], [1.994, 0.681, 6.086], [9.397, 4.352, 7.74], [9.191, 9.149, 12.147], [8.478, 1.233, 13.342], [2.147, 1.794, 12.106], [1.016, 7.026, 11.825], [5.291, 8.142, 11.807], [5.011, 2.874, 6.451], [5.503, 6.865, 6.151], [4.252, 7.87, 6.159], [7.372, 6.903, 10.477], [3.066, 8.286, 12.641], [0.983, 1.701, 10.952], [9.069, 6.907, 8.464], [4.816, 9.271, 5.443], [9.544, 8.417, 10.712], [3.132, 5.786, 11.249], [10.108, 7.358, 14.584], [2.5, 8.381, 8.507], [2.096, 2.129, 6.842], [8.59, 2.023, 6.644], [2.552, 7.303, 11.451], [5.71, 4.23, 5.87], [5.738, 3.947, 9.134], [0.163, 5.675, 12.146], [10.06, 5.985, 13.684], [6.596, 1.892, 11.141], [0.948, 4.341, 12.34], [1.685, 7.072, 7.971], [0.053, 6.23, 6.233], [9.991, 10.393, 6.36], [1.025, 9.971, 6.585], [4.652, 9.965, 14.143], [6.66, 10.376, 8.821], [6.28, 5.552, 6.657], [3.852, 8.416, 7.625], [5.303, 1.534, 5.569], [3.381, 3.003, 6.417], [5.571, 2.79, 7.996], [1.128, 8.597, 5.757], [9.259, 2.026, 14.5], [5.718, 0.02, 6.016], [2.946, 6.941, 5.666], [0.252, 5.474, 16.84], [6.454, 0.981, 20.47], [6.292, 9.217, 22.737], [7.284, 0.325, 14.054], [3.174, 2.651, 19.133], [6.289, 3.97, 22.739], [7.341, 1.208, 16.558], [8.042, 3.644, 24.55], [8.041, 8.896, 24.55], [4.539, 5.085, 23.032], [6.517, 5.088, 18.767], [0.908, 10.494, 20.856], [9.737, 1.309, 20.489], [9.79, 9.219, 22.734], [1.048, 1.202, 24.497], [8.04, 10.333, 23.024], [1.211, 3.702, 18.611], [2.57, 1.046, 20.385], [9.398, 1.881, 16.554], [9.793, 1.244, 22.543], [4.542, 1.202, 24.496], [2.788, 3.972, 22.739], [8.037, 2.486, 20.874], [4.477, 1.098, 16.29], [4.542, 10.332, 23.025], [4.529, 0.359, 20.932], [1.038, 3.642, 24.557], [3.308, 8.314, 20.306], [9.831, 8.544, 13.505], [6.291, 6.495, 22.548], [2.79, 7.748, 24.129], [8.016, 5.406, 20.828], [2.79, 2.495, 24.124], [1.857, 6.838, 17.198], [9.791, 2.498, 24.125], [1.154, 5.308, 20.938], [7.882, 3.639, 19.216], [1.036, 8.895, 24.551], [1.04, 5.083, 23.032], [9.956, 6.197, 20.226], [4.744, 3.534, 17.154], [2.793, 1.248, 22.537], [6.275, 9.115, 16.285], [2.81, 6.409, 20.29], [4.536, 3.642, 24.553], [6.195, 6.412, 20.285], [4.382, 8.937, 18.817], [9.794, 3.967, 22.738], [8.033, 1.205, 24.494], [9.86, 4.441, 19.236], [1.047, 6.455, 24.501], [1.039, 10.335, 23.024], [3.503, 5.927, 16.159], [2.795, 6.498, 22.545], [2.789, 9.223, 22.742], [9.79, 6.494, 22.547], [8.042, 6.454, 24.503], [8.359, 3.791, 17.159], [8.783, 5.739, 17.006], [6.289, 1.245, 22.538], [4.542, 8.892, 24.55], [6.291, 7.746, 24.129], [4.571, 6.724, 18.666], [9.014, 1.739, 18.667], [9.791, 7.75, 24.126], [6.459, 5.881, 16.3], [6.223, 8.284, 19.722], [6.288, 2.497, 24.122], [8.042, 5.084, 23.03], [4.541, 6.452, 24.507], [0.806, 2.695, 16.971], [4.518, 5.449, 20.928], [3.224, 0.273, 18.614], [8.266, 9.358, 18.06], [1.912, 10.305, 15.612], [5.738, 0.175, 18.628], [4.959, 5.399, 17.277], [6.037, 2.537, 19.24], [0.979, 7.146, 19.147], [0.944, 7.653, 15.459], [0.942, 2.415, 20.173], [5.478, 0.858, 11.794], [4.32, 9.842, 12.365], [3.031, 8.45, 17.337], [1.69, 4.051, 14.661], [3.155, 3.044, 11.697], [8.797, 6.865, 18.625], [8.146, 10.391, 20.782], [6.328, 7.459, 14.315], [2.895, 0.345, 11.783], [4.578, 1.805, 18.091], [10.052, 0.081, 16.615], [6.121, 0.281, 15.581], [2.522, 5.216, 18.495]]}, "structure_after_r2SCAN": {"cell_angstrom": [10.5, 10.5, 30.0], "elements": "O Si O Si O O O O O O Si O Si O O O O Si O Si O O O Si O O Si O O O O Si Si Si O O Si O Si O O O O O O O Si Si Si O Si O Si Si O Si O O O O Si O Si Si O O O O O O Si O O Hf O O O O O O O Hf O O Hf O O Hf Hf Hf Hf O O O O O Hf O O O O O Hf O Hf Hf Hf O Hf O Hf Hf O O O Hf O Hf Hf O O O O Hf O O O O O O Hf O O Hf O O Hf O O Hf Hf O O O O Ba Ba O Nb O O O O O Nb O Ba O O O Ba O Nb O Nb O", "tags": "1000110001011011010110111001100111110001110011100010011110000100000001001121121222111222111222112121122121211221121121122122122221122211211222111111111111111111111111", "positions_angstrom": [[1.566, 3.931, 9.713], [8.499, 0.38, 6.666], [6.005, 5.307, 8.258], [9.253, 5.872, 7.201], [8.46, 6.963, 15.436], [6.452, 3.424, 10.476], [2.183, 1.842, 8.447], [8.112, 10.235, 8.109], [0.698, 2.908, 6.526], [6.208, 9.111, 9.682], [9.8, 2.844, 7.373], [9.466, 5.621, 10.838], [1.025, 2.379, 9.475], [5.594, 0.103, 7.64], [1.767, 1.546, 13.56], [7.633, 2.183, 12.269], [1.512, 9.627, 8.115], [6.519, 8.137, 10.924], [10.091, 1.973, 8.71], [8.871, 6.908, 10.073], [4.203, 4.212, 9.64], [7.318, 10.379, 5.654], [7.013, 1.083, 9.806], [2.921, 4.238, 10.621], [7.37, 8.774, 12.156], [7.854, 5.862, 6.369], [1.434, 7.113, 6.352], [9.215, 0.136, 12.344], [2.744, 8.183, 10.089], [1.994, 0.681, 6.086], [9.397, 4.352, 7.74], [8.976, 9.052, 12.159], [8.33, 1.143, 13.298], [2.107, 1.702, 12.021], [0.912, 6.948, 11.7], [5.095, 8.019, 11.644], [5.011, 2.874, 6.451], [5.503, 6.865, 6.151], [4.252, 7.87, 6.159], [7.261, 6.826, 10.388], [2.938, 8.2, 12.666], [0.914, 1.689, 10.916], [9.069, 6.907, 8.464], [4.816, 9.271, 5.443], [9.387, 8.337, 10.737], [3.11, 5.747, 11.302], [9.773, 7.172, 14.503], [2.5, 8.381, 8.507], [2.096, 2.129, 6.842], [8.59, 2.023, 6.644], [2.463, 7.256, 11.434], [5.71, 4.23, 5.87], [5.738, 3.947, 9.134], [0.067, 5.595, 12.047], [9.861, 5.862, 13.531], [6.567, 1.906, 11.096], [0.913, 4.299, 12.263], [1.685, 7.072, 7.971], [0.053, 6.23, 6.233], [9.991, 10.393, 6.36], [1.025, 9.971, 6.585], [4.479, 9.896, 13.897], [6.66, 10.376, 8.821], [6.28, 5.552, 6.657], [3.852, 8.416, 7.625], [5.303, 1.534, 5.569], [3.381, 3.003, 6.417], [5.571, 2.79, 7.996], [1.128, 8.597, 5.757], [9.153, 1.89, 14.463], [5.718, 0.02, 6.016], [2.946, 6.941, 5.666], [-0.172, 5.218, 16.632], [6.091, 0.567, 20.292], [5.898, 8.799, 22.564], [7.086, 0.291, 13.934], [2.798, 2.251, 19.046], [5.895, 3.552, 22.565], [7.07, 0.83, 16.487], [7.648, 3.226, 24.376], [7.647, 8.477, 24.377], [4.145, 4.666, 22.859], [6.07, 4.669, 18.623], [0.515, 10.054, 20.678], [9.356, 0.885, 20.336], [9.396, 8.8, 22.561], [0.654, 0.784, 24.324], [7.646, 9.915, 22.851], [0.911, 3.316, 18.634], [2.188, 0.608, 20.228], [9.101, 1.539, 16.51], [9.399, 0.825, 22.37], [4.148, 0.784, 24.323], [2.394, 3.553, 22.566], [7.652, 2.081, 20.713], [4.185, 0.727, 16.153], [4.148, 9.914, 22.852], [4.153, -0.078, 20.751], [0.644, 3.224, 24.384], [2.876, 7.958, 20.126], [9.641, 8.446, 13.502], [5.897, 6.076, 22.374], [2.396, 7.33, 23.955], [7.621, 4.996, 20.658], [2.396, 2.077, 23.951], [1.459, 6.522, 17.064], [9.397, 2.079, 23.952], [0.784, 4.902, 20.741], [7.505, 3.27, 19.064], [0.642, 8.477, 24.378], [0.646, 4.664, 22.858], [9.558, 5.792, 20.042], [4.302, 3.147, 17.027], [2.399, 0.83, 22.364], [5.956, 8.788, 15.956], [2.438, 6.045, 20.135], [4.142, 3.224, 24.379], [5.805, 6.017, 20.123], [4.015, 8.557, 18.675], [9.4, 3.549, 22.565], [7.639, 0.787, 24.321], [9.509, 4.026, 19.123], [0.653, 6.036, 24.328], [0.645, 9.916, 22.85], [3.136, 5.604, 15.982], [2.401, 6.08, 22.371], [2.395, 8.804, 22.569], [9.396, 6.076, 22.374], [7.648, 6.036, 24.329], [7.997, 3.457, 17.023], [8.364, 5.42, 16.766], [5.895, 0.826, 22.365], [4.148, 8.473, 24.377], [5.897, 7.328, 23.956], [4.178, 6.359, 18.539], [8.634, 1.366, 18.545], [9.397, 7.332, 23.953], [5.993, 5.518, 16.134], [5.86, 7.883, 19.559], [5.894, 2.078, 23.949], [7.648, 4.666, 22.856], [4.147, 6.033, 24.333], [0.454, 2.382, 16.983], [4.12, 5.054, 20.766], [2.861, -0.106, 18.439], [7.903, 8.928, 17.785], [1.582, 9.976, 15.34], [5.382, -0.238, 18.464], [4.557, 4.997, 17.163], [5.674, 2.123, 19.057], [0.574, 6.786, 18.975], [0.619, 7.425, 15.385], [0.573, 1.991, 20.132], [5.391, 0.875, 11.665], [4.29, 9.821, 12.109], [2.729, 8.089, 17.138], [1.131, 3.728, 14.647], [3.121, 2.96, 11.66], [8.366, 6.422, 18.454], [7.77, 9.974, 20.62], [4.835, 7.047, 14.269], [2.82, 0.259, 11.568], [4.206, 1.396, 17.942], [9.769, -0.252, 16.488], [5.871, 0.002, 15.393], [2.159, 4.864, 18.331]]}, "run_times": ["melt and quench of 2 cells with the learned potential PET-MAD, 64 runs (166 atoms): 2,887 to 5,037 s each on 4 vCPUs (AMD EPYC, Intel Xeon).", "r²SCAN relaxation, 128 runs (166 atoms): 111 to 1,310 s each on 16 vCPUs (AMD EPYC, Intel Xeon).", "HSE06 single point, 4 runs (166 atoms): 377 to 458 s each on 16 vCPUs (AMD EPYC)."]}